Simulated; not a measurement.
{"series": "The Co adatom on Co (hcp)", "what_changes": "the face", "about": "These values are gathered from the members' own records, and the series may have further members that aren't given here. A pair of members is compared in the methods that have both. The methods disagree on it if two put it in opposite orders, each by more than any stated margin, and it's otherwise too close to tell if one is within that margin. Signs are counted likewise. A percentage is null where the mean size is within the margin. Agreement between methods doesn't show that they're right.", "quantities": [{"quantity": "its migration barrier in the easiest direction, in eV", "methods_and_checks": ["Plane-wave DFT, on the structures of each member's meta-GGA, which began from a learned potential's search. PBEsol and RPBE are single points. A migration barrier is the highest saddle of the lowest route found on which the defect advances without end, over the lowest form that has the same atoms, which needn't lie on that route. The faces are bare and relaxed, and are ideal cuts unless a note says otherwise. A plane's energy here is the mean of an ideal cut's two sides, so a single face of another plane can be lower. This method missed its lab check. The main method differed from 11 measured barriers of a metal's own adatom, on faces of Al, Cu, Ir, Rh and W, by 22% on average (9 too high), and gave no value for 1 more. Our limit for passing is 20%. Vacancies, formation energies and compounds' faces are unchecked."], "members": [{"member": "(0001)"}, {"member": "(10-10)"}, {"member": "(10-11)"}, {"member": "(10-12)"}, {"member": "(11-20)"}, {"member": "(11-21)"}]}, {"quantity": "its activation energy in the easiest direction, with its effective formation from the bulk at the exact composition, in eV", "methods_and_checks": ["Plane-wave DFT, on the structures of each member's meta-GGA, which began from a learned potential's search. PBEsol and RPBE are single points. A migration barrier is the highest saddle of the lowest route found on which the defect advances without end, over the lowest form that has the same atoms, which needn't lie on that route. The faces are bare and relaxed, and are ideal cuts unless a note says otherwise. A plane's energy here is the mean of an ideal cut's two sides, so a single face of another plane can be lower. This method missed its lab check. The main method differed from 11 measured barriers of a metal's own adatom, on faces of Al, Cu, Ir, Rh and W, by 22% on average (9 too high), and gave no value for 1 more. Our limit for passing is 20%. Vacancies, formation energies and compounds' faces are unchecked."], "members": [{"member": "(0001)"}, {"member": "(10-10)"}, {"member": "(10-11)"}, {"member": "(10-12)"}, {"member": "(11-20)"}]}]}